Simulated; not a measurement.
{"formula": "Y2Ni4GeAs3", "space_group": "P-4m2", "property": "orbital make-up of the electronic states", "method": {"name": "r²SCAN, with Löwdin's projections of the states", "program": "our DFT code", "known_error": "In our tests on 61 crystals, our DFT code and VASP agreed within 0.05 eV on a centre and 1 point on a share nine times in ten, but another choice of orbitals often changes a share by 10 to 60% of itself, and typically moves a centre by 0.1 eV, or by 0.3 for an early metal's d and 0.7 for a metal's p."}, "notes": ["Our DFT code projects the states on free atoms' orbitals, made orthogonal by Löwdin's method, and our own script averages over energy, so counts and shares are approximate.", "A shell's centre is the mean energy of the middle 80% of its filled states, over all its element's atoms, and its marks are the means around their 10% and 90% points. Its count includes its share of the bonds, so a formally empty shell has one too.", "Energies are from the Fermi level, and states are counted down to −12 eV, or −17 for Y 4d, Ge 4s, Ge 4p, As 4s and As 4p. A shell may have gaps between its marks, so its centre is a mean and needn't be a level. Weight in a distant band can pull a mark far out, and the centre too.", "Densities of states are of both spins, and are converged to about 5%, except beside narrow peaks and in dips. Those at the Fermi level are averaged over about 0.1 eV, so beside a steep edge they take in its tail.", "The rest of the states lies in shells that aren't named, such as most elements' outer s, or in no orbital, as between the atoms. Most metals' empty p shells aren't projected on, so their neighbours' counts and shares take in part of that weight.", "The d shell of Y is wide enough to take in part of the neighbours' states, so its weight in the filled states and at the Fermi level can be too high."], "structure": {"cell": {"a": 4.055, "c": 9.583}, "sites": [["Y", "2g", 0, 0.5, 0.2462], ["Ni", "1a", 0, 0, 0], ["Ni", "1b", 0.5, 0.5, 0], ["Ni", "2g", 0, 0.5, 0.6266], ["Ge", "1c", 0.5, 0.5, 0.5], ["As", "1d", 0, 0, 0.5], ["As", "2g", 0, 0.5, 0.8684]], "relaxed_in": "r²SCAN", "starting_structure": "a calculated one from the Alexandria database"}, "values": {"filled_shells": {"Y 4d": {"electrons_per_atom": 2.2, "centre_eV": -3.14, "lower_mark_eV": null, "upper_mark_eV": -0.5}, "Ni 3d": {"electrons_per_atom": 8.9, "centre_eV": -2.23, "lower_mark_eV": -4.1, "upper_mark_eV": -0.9}, "Ge 4s": {"electrons_per_atom": 1.5, "centre_eV": -9.1, "lower_mark_eV": -12.0, "upper_mark_eV": -3.0}, "Ge 4p": {"electrons_per_atom": 2.9, "centre_eV": -4.11, "lower_mark_eV": null, "upper_mark_eV": -1.0}, "As 4s": {"electrons_per_atom": 1.6, "centre_eV": -12.2, "lower_mark_eV": -13.3, "upper_mark_eV": -7.4}, "As 4p": {"electrons_per_atom": 3.8, "centre_eV": -4.57, "lower_mark_eV": -6.6, "upper_mark_eV": -1.5}}, "states_at_the_fermi_level_per_eV_per_atom": 0.45, "mean_states_per_eV_per_atom_in_ranges_from_the_fermi_level": {"−1.5 to 0 eV": 0.72, "−0.3 to 0 eV": 0.5, "0 to 0.3 eV": 0.39, "0 to 1.5 eV": 0.29}, "shares_at_the_fermi_level_percent": {"Ni 3d": 48, "As 4p": 18, "Y 4d": 17, "Ge 4p": 5, "As 4s": 3, "Ge 4s": 2, "the rest": 6}, "states_at_the_fermi_level_per_eV_per_atom_of_its_element": {"Y 4d": 0.39, "Ni 3d": 0.54, "Ge 4s": 0.1, "Ge 4p": 0.24, "As 4s": 0.044, "As 4p": 0.28}}, "ground_state": {"method": "r²SCAN", "program": "our DFT code", "energy_above_hull_meV_per_atom": 57, "magnetic_order": "none"}, "notes_on_the_results": {"notes": ["Part of Y 4d lies far down, among the s bands, which pull its lower mark down to −9.4 eV, so that isn't given as a value.", "Part of Ge 4p lies far down, among the s bands, which pull its lower mark down to −8.7 eV, so that isn't given as a value.", "Within 1.5 eV of the Fermi level the density of states, per eV and atom and averaged over about 0.1 eV, is highest (1.41) at the lower end of that range. Within 1.5 eV of the Fermi level it is lowest (0.20) at +0.80 eV."]}, "run_times": {"this_property": ["Our DFT code, r²SCAN single point with density of states (10 atoms, 324 k-points, 1,792-point k-mesh for the density of states): 59 s on 16 vCPUs (Intel Xeon)."]}}